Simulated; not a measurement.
{"formula": "NaZr2VF11", "space_group": "C2/m", "property": "orbital make-up of the electronic states", "method": {"name": "r²SCAN+U (U = 1 eV on V), with Löwdin's projections of the states", "program": "our DFT code", "known_error": "In our tests on eleven compounds of Cr to Ni, VASP's U, which acts on other orbitals than our DFT code's, gave the d states 1 to 9 points more of the valence edge, in one made the lowest empty state another band's, and moved the d states' centre up by up to 0.4 eV and the anion's p down by up to 0.6 in the five where those were compared, while another choice of orbitals often changes a share by 10 to 60% of itself."}, "notes": ["Our DFT code projects the states on free atoms' orbitals, made orthogonal by Löwdin's method, and our own script averages over energy, so counts and shares are approximate.", "A shell's centre is the mean energy of the middle 80% of its filled states, over all its element's atoms, and its marks are the means around their 10% and 90% points. Its count includes its share of the bonds, so a formally empty shell has one too.", "What a shell has below the lowest energy that is counted, as in the 2s bands of N, O and F, is left out, so its count can be short.", "Energies are from the valence-band top, and states are counted down to −12 eV. A shell may have gaps between its marks, so its centre is a mean and needn't be a level. Weight in a distant band can pull a mark far out, and the centre too.", "The U lowers the filled states of the shell that it acts on and raises the empty ones, so these figures depend on its size.", "The shares of the highest filled and the lowest empty state are means over any states that are degenerate with them. Those within 0.3 eV can differ, since a flatter band nearby can outweigh that state.", "The rest of the states lies in shells that aren't named, such as most elements' outer s, or in no orbital, as between the atoms. Most metals' empty p shells aren't projected on, so their neighbours' counts and shares take in part of that weight.", "The remaining notes are on the crystal's structure and ground state.", "In our tests on five chlorides and bromides, the gap in r²SCAN with a U was up to 1.5 eV too narrow. We have tested no fluoride, whose gap may be several eV too narrow.", "r²SCAN+U can choose the wrong magnetic order, or give one to a crystal that really has none."], "structure": {"cell": {"a": 9.19, "b": 6.764, "c": 7.808, "beta": 116.34}, "sites": [["Na", "2a", 0, 0, 0], ["Zr", "4i", 0.4966, 0, 0.7662], ["V", "2c", 0, 0, 0.5], ["F", "2d", 0, 0.5, 0.5], ["F", "4g", 0, 0.329, 0], ["F", "4i", 0.2511, 0, 0.6479], ["F", "4i", 0.2658, 0, 0.1068], ["F", "8j", 0.0125, 0.2064, 0.3077]], "relaxed_in": "r²SCAN+U (U = 1 eV on V)", "starting_structure": "a calculated one from the Materials Project"}, "values": {"filled_shells": {"Zr 4d": {"electrons_per_atom": 1.5, "centre_eV": -7.52, "lower_mark_eV": -8.6, "upper_mark_eV": -6.1}, "V 3d": {"electrons_per_atom": 3.3, "centre_eV": -0.63, "lower_mark_eV": -6.6, "upper_mark_eV": 0.0}, "F 2p": {"electrons_per_atom": 5.6, "centre_eV": -6.37, "lower_mark_eV": -8.0, "upper_mark_eV": -5.3}}, "shares_within_0.3_eV_of_the_valence_band_top_percent": {"V 3d": 92, "F 2p": 6, "Zr 4d": 2, "the rest": 1}, "shares_within_0.3_eV_of_the_conduction_band_bottom_percent": {"Zr 4d": 85, "F 2p": 12, "V 3d": 1, "the rest": 3}, "shares_of_the_highest_filled_state_percent": {"V 3d": 91, "F 2p": 7, "Zr 4d": 1, "the rest": 1}, "shares_of_the_lowest_empty_state_percent": {"Zr 4d": 89, "F 2p": 10, "V 3d": 1, "the rest": 1}}, "ground_state": {"method": "r²SCAN+U", "program": "our DFT code", "energy_above_hull_meV_per_atom": 0, "magnetic_order": "antiferromagnetic"}, "run_times": {"this_property": ["Our DFT code, r²SCAN+U single point with density of states (30 atoms, 48 k-points, 486-point k-mesh for the density of states, spin-polarised): 52 s on 16 vCPUs (AMD EPYC)."]}}